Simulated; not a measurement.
{"formula": "MnPtSbO6", "space_group": "Pc", "property": "effective masses", "method": {"name": "r²SCAN+U without spin–orbit coupling or phonons, as the bare bands' conductivity masses, averaged over each edge's carriers at 300 K", "program": "The DFT code and BoltzTraP2 26.3.1"}, "notes": ["A carrier's mass is the harmonic mean over directions.", "The distance to the next band is the least at one k-point, among the states within 0.1 eV of the edge.", "A density-of-states mass is that of one band with both spins which would hold as many carriers.", "Spin–orbit coupling on its heavy atoms can change the masses markedly.", "The moments are held in their order, which a real crystal may have lost at 300 K. Another order, even of nearly the same energy, can halve or double a heavy mass.", "These masses can depend strongly on the U, and with the same U two codes differed by a quarter in one of our tests. Real carriers in such a crystal may hop as small polarons, which are left out.", "Coordinates of k are in the reciprocal axes of the conventional cell.", "The remaining notes are on the crystal's structure and ground state.", "In our tests on oxides, the gap in r²SCAN with a U missed measured ones by 0.5 eV on average, and was about as often too wide as too narrow.", "r²SCAN+U can choose the wrong magnetic order, or give one to a crystal that really has none."], "caution": "Some of these results are doubtful; see the notes after them.", "structure": {"cell": {"a": 4.599, "b": 4.603, "c": 10.301, "beta": 114.88}, "sites": [["Mn", "2a", 0, 0.2488, 0], ["Pt", "2a", 0.3324, 0.2391, 0.3342], ["Sb", "2a", 0.665, 0.2629, 0.6681], ["O", "2a", 0.0229, 0.0729, 0.8351], ["O", "2a", 0.3105, 0.4483, 0.5018], ["O", "2a", 0.3619, 0.0401, 0.1679], ["O", "2a", 0.6364, 0.4602, 0.8319], ["O", "2a", 0.6959, 0.0611, 0.5022], ["O", "2a", 0.9728, 0.4272, 0.1634]], "relaxed_in": "r²SCAN+U (U = 1.7 eV on Mn)", "starting_structure": "a guess, made by putting other elements into another crystal's structure, and relaxing or resizing it with learned potentials"}, "values": {"electron_mass_mₑ": 1.5, "electron_masses_by_direction_mₑ": {"at 21° from the normal to the bc plane": 0.96, "at 2° from [10−1]": 1.6, "along b": 3.1}, "electron_density_of_states_mass_mₑ": 1.5, "effective_density_of_conduction_states_at_300_K_per_cm3": 4.4e+19, "conduction_bottom_at": "near k = (0.29, 0.5, −0.32)", "distance_to_the_next_conduction_band_of_its_spin_eV": 0.33, "distance_to_the_conduction_bottom_of_the_other_spin_eV": 0.73, "hole_mass_mₑ": 3.1, "hole_masses_by_direction_mₑ": {"at 21° from [10−1]": 2.3, "at 23° from [101]": 3.3, "along b": 4.2}, "hole_density_of_states_mass_mₑ": 6.8, "effective_density_of_valence_states_at_300_K_per_cm3": 4.4e+20, "valence_top_at": "near k = (0.18, 0.34, −0.19)", "distance_to_the_next_valence_band_of_its_spin_eV": 0.24, "distance_to_the_valence_top_of_the_other_spin_eV": 0.47}, "ground_state": {"method": "r²SCAN+U", "program": "dft", "energy_above_hull_meV_per_atom": 16, "magnetic_order": "ferromagnetic"}, "notes_on_the_results": {"notes": ["The valence band comes within 0.02 eV of its top at a point near k = (0.25, 0.22, 0) too.", "HSE06 puts the valence top at zone-boundary point k = (0, 0.5, 0), so the holes' masses may differ from these.", "The gap of these bands, 0.50 eV, is well under HSE06's, 1.83, but HSE06 can overstate the gaps of such compounds, so either may be the nearer.", "The real crystal may be a metal, without these band edges."], "on_the_method": {"known_error": "We have no test on magnets or on bands as narrow as its holes', whose masses depend strongly on the functional and the U, and whose real carriers often hop as small polarons."}}, "run_times": {"this_property": ["r²SCAN+U single point with band energies, 6 runs (18 atoms, 196 k-points, spin-polarised): from 29 s (bands at 1 k-point) to 97 s (bands at 320 k-points) on 16 vCPUs (AMD EPYC), summing to 6.0 min.", "BoltzTraP2, band interpolation and Boltzmann transport (18 atoms, 7 bands, 589 irreducible k-points): 12 s on 4 vCPUs (AMD EPYC).", "Together these used 97 vCPU-minutes."]}}